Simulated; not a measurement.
{"reaction": "NHCl2 → NHCl + Cl", "what": "Loss of Cl from dichloroamine as a radical, in the gas", "about": "Each species is calculated as one uncharged molecule in vacuum, in its lowest form found, whatever its form in a real solid, liquid or vapour. Molecules are chosen to fill series, and some have never been made.", "series": ["Loss of Cl from MHCl2 as a radical, in the gas", "Loss of X from NHX2 as a radical, in the gas", "Loss of Cl from NCl2Z as a radical, in the gas", "Loss of Cl from NClₙH₃₋ₙ as a radical, in the gas"], "method": {"program": "The DFT code, in Gaussian basis sets, with all electrons and scalar relativity (X2C).", "structures": "Shapes, conformers and spins were searched with the learned potential OrbMol-v2. The lowest few of each spin were then relaxed in PBE0-D3(BJ), which also gave the harmonic vibrations. That used x2c-TZVPPall on C and H, and the energies' basis on other atoms.", "energies": "Single points on those structures, each with a search for lower electronic states, in x2c-TZVPPall (quadruple zeta from K on) with added diffuse functions, and with no counterpoise correction. Open shells are unrestricted, and so is a singlet where that lowers it. Each species has the spin that is lowest in ωB97M-V, which is the main method. ωB97M(2) is a double hybrid.", "CCSD(T)": "On restricted Hartree–Fock orbitals, in x2c-TZVPPall, plus MP2's change on going to x2c-QZVPPall with added diffuse functions. Hf to Hg instead have cc-pwCVTZ-PP and cc-pwCVQZ-PP, with core potentials. The valence is correlated, with any shells just under it, and the rest is frozen. It isn't extrapolated to a complete basis.", "thermal_terms": "An ideal gas at 1 bar, of rigid rotors with PBE0-D3(BJ)'s unscaled harmonic vibrations. The entropy of modes under about 100 cm⁻¹ is damped by Grimme's formula. Only one conformer counts, so entropies and free energies of floppy molecules are rough. All the methods share these terms, and the spin–orbit shift.", "charges_and_bond_orders": "Intrinsic charges and spin populations come from the DFT code's own form of intrinsic atomic orbitals, and bond orders are Wiberg–Mayer indices in similar orbitals.", "spin_orbit_coupling": "Only degenerate radicals' first-order lowering is counted, from their PBE0 orbitals, or for a free atom from the DFT code's built-in PBE atom."}, "check_against_measurements": "This reaction counts as unchecked, as the check had too few cases like it. On 36 measured main-group bond enthalpies (nearly all to H, halogens or alkyls, and none of them to Ga or In), ωB97M-V is off by a mean of 10 kJ/mol (3.1%), and passes the marks that were set beforehand.", "check_of_the_search": "Of 139 random reactions that were searched again, with 2.5 times the effort and other random starts, 0 of 263 species and 2 of 32 saddles came out over 4 kJ/mol lower. The largest fall in a barrier was 41 kJ/mol (13%). The reaction enthalpies moved by a mean of 0.1 kJ/mol (0.04%). That leaves out 1 whose repeat hadn't ended.", "products_less_reactants": {"enthalpy_at_298_K_kJ_per_mol": {"ωB97M-V": 201.2, "PBE0-D3(BJ)": 193.9, "r²SCAN-D4": 186.6, "ωB97M(2)": 198.5, "CCSD(T)": 193.6}, "agreement": "The 5 values agree on its sign. They span 15 kJ/mol, or 7% of ωB97M-V's.", "its_parts_kJ_per_mol": {"ωB97M-V electronic energy": 212.4, "spin–orbit shift": -3.7, "PBE0-D3(BJ) zero-point energy": -12.2, "heating to 298 K": 4.6}, "PBE0-D3(BJ)_entropy_at_298_K_J_per_mol_K": 131, "ωB97M-V_Gibbs_energy_at_1_bar_kJ_per_mol": {"298 K": 162, "500 K": 135, "700 K": 108}, "D3(BJ)_dispersion's_part_of_PBE0's_value_kJ_per_mol": 3.9}, "the_broken_bond_in_PBE0-D3(BJ)": {"ligand": "Cl", "distances_Å": {"N–Cl": 1.735}, "bond_order": 1.0, "relaxed_force_constant_N_per_m": 276, "ligand's_intrinsic_charge_e": 0.06, "ligand's_Bader_charge_e": 0.04, "electronic_energy_to_part_the_unrelaxed_fragments_kJ_per_mol": 211, "their_relaxation_afterwards_kJ_per_mol": {"the rest": -6, "the ligand": 0}}, "ceilings_on_the_rate": {"method": "A rough ceiling, as no path was searched: the equilibrium constant, times the rate at which the two products would rejoin if every collision of hard spheres 5 Å across did so, and at most kT/h. A barrier to rejoining, a change of spin or the need to line up makes the real rate lower, perhaps by powers of ten. It's the forward rate alone, in the high-pressure limit, so a small molecule at a reactor's pressure can be far slower, and a surface far faster. The rates aren't checked against measurements, and an error of 10 kJ/mol changes one 8-fold at 300 °C. The methods share their entropies, whose error can be tenfold too, and isn't in the spread.", "200 °C": {"log10_of_the_rate_per_s": {"ωB97M-V": -5.4, "PBE0-D3(BJ)": -4.6, "r²SCAN-D4": -3.8, "ωB97M(2)": -5.1, "CCSD(T)": -4.6}, "spread_across_methods_in_powers_of_ten": 1.6, "in_ωB97M-V": {"set_by": "the products' parting", "ΔH_kJ_per_mol": 202, "log10_of_the_prefactor_of_exp(−ΔH/RT)_per_s": 16.9}}, "300 °C": {"log10_of_the_rate_per_s": {"ωB97M-V": -1.5, "PBE0-D3(BJ)": -0.9, "r²SCAN-D4": -0.2, "ωB97M(2)": -1.3, "CCSD(T)": -0.8}, "spread_across_methods_in_powers_of_ten": 1.3, "in_ωB97M-V": {"set_by": "the products' parting", "ΔH_kJ_per_mol": 203, "log10_of_the_prefactor_of_exp(−ΔH/RT)_per_s": 16.9}}, "400 °C": {"log10_of_the_rate_per_s": {"ωB97M-V": 1.2, "PBE0-D3(BJ)": 1.7, "r²SCAN-D4": 2.3, "ωB97M(2)": 1.4, "CCSD(T)": 1.8}, "spread_across_methods_in_powers_of_ten": 1.1, "in_ωB97M-V": {"set_by": "the products' parting", "ΔH_kJ_per_mol": 203, "log10_of_the_prefactor_of_exp(−ΔH/RT)_per_s": 16.9}}}, "species": [{"species": "NHCl2", "name": "dichloroamine", "formula": "HCl2N", "spin": "singlet", "starts_relaxed": {"by the learned potential": 16, "by DFT, until clearly higher": 3}, "in_PBE0-D3(BJ)": {"bonds_to_the_centre": [{"ligand": "H", "count": 1, "distances_Å": {"N–H": 1.018}, "bond_order": 0.86, "relaxed_force_constant_N_per_m": 675, "ligand's_intrinsic_charge_e": 0.35}, {"ligand": "Cl", "count": 2, "distances_Å": {"N–Cl": 1.735}, "bond_order": 1.0, "relaxed_force_constant_N_per_m": 276, "ligand's_intrinsic_charge_e": 0.06}], "angles_degrees": {"Cl–N–Cl": [111], "Cl–N–H": [103]}, "centre's_charge_e": {"intrinsic": -0.47, "Bader": -0.51}, "dipole_moment_D": 1.36, "highest_filled_level_eV": -7.84, "orbital_gap_eV": 5.78, "zero_point_energy_kJ_per_mol": 45.0, "entropy_at_298_K_J_per_mol_K": 275, "strongest_harmonic_infrared_bands_[cm⁻¹,km/mol]": [[647, 2], [717, 53], [1019, 39], [3499, 36]], "atoms_Å": "N 0.000 0.000 0.000; H 0.835 -0.487 -0.322; Cl 0.526 1.652 0.075; Cl -0.229 -0.648 1.594"}}, {"species": "NHCl", "name": "chlorohydridonitrogen", "formula": "HClN", "spin": "doublet", "⟨S²⟩_in_ωB97M-V": 0.755, "starts_relaxed": {"by the learned potential": 8, "by DFT, until clearly higher": 3}, "in_PBE0-D3(BJ)": {"bonds_to_the_centre": [{"ligand": "H", "count": 1, "distances_Å": {"N–H": 1.027}, "bond_order": 0.88, "relaxed_force_constant_N_per_m": 642, "ligand's_intrinsic_charge_e": 0.32}, {"ligand": "Cl", "count": 1, "distances_Å": {"N–Cl": 1.664}, "bond_order": 1.3, "relaxed_force_constant_N_per_m": 375, "ligand's_intrinsic_charge_e": 0.17}], "angles_degrees": {"Cl–N–H": [103]}, "centre's_charge_e": {"intrinsic": -0.49, "Bader": -0.47}, "centre's_intrinsic_spin_population": 0.87, "dipole_moment_D": 1.42, "highest_filled_level_eV": -8.06, "orbital_gap_eV": 4.89, "zero_point_energy_kJ_per_mol": 32.8, "entropy_at_298_K_J_per_mol_K": 241, "strongest_harmonic_infrared_bands_[cm⁻¹,km/mol]": [[794, 19], [1288, 24], [3406, 2]], "atoms_Å": "N 0.000 0.000 0.000; H -0.314 -0.132 0.969; Cl 1.390 -0.911 -0.074"}}, {"species": "Cl", "name": "chlorine atom", "formula": "Cl", "smiles": "[Cl]", "spin": "doublet", "⟨S²⟩_in_ωB97M-V": 0.752}], "run_times": ["search over shapes, conformers and spins, with the learned potential OrbMol-v2, 2 runs (3 to 4 atoms): 10 to 25 s each on 4 vCPUs (AMD EPYC).", "PBE0-D3(BJ) relaxations and vibrations, in the DFT code, 3 runs (1 to 4 atoms): 5 to 50 s each on 4 vCPUs (AMD EPYC, Intel Xeon).", "single points in four functionals, with PBE0's charges and bond orders, in the DFT code, 3 runs (1 to 4 atoms): 7 to 22 s each on 4 vCPUs (AMD EPYC, Intel Xeon).", "CCSD(T) in a triple-zeta basis, and MP2 in a quadruple-zeta one, in the DFT code, 3 runs (1 to 4 atoms): 4 to 12 s each on 4 vCPUs (AMD EPYC).", "PBE0-D3(BJ) single points of the two unrelaxed fragments, in the DFT code (3 atoms): 6 s on 4 vCPUs (AMD EPYC)."]}